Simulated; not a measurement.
{"formula": "MnH10As4O16", "space_group": "P-1", "property": "orbital make-up of the electronic states", "method": {"name": "r²SCAN+U+rVV10 (U = 1.7 eV on Mn), with Löwdin's projections of the states", "program": "our DFT code", "known_error": "In our tests on eleven compounds of Cr to Ni, VASP's U, which acts on other orbitals than our DFT code's, gave the d states 1 to 9 points more of the valence edge, in one made the lowest empty state another band's, and moved the d states' centre up by up to 0.4 eV and the anion's p down by up to 0.6 in the five where those were compared, while another choice of orbitals often changes a share by 10 to 60% of itself."}, "notes": ["Our DFT code projects the states on free atoms' orbitals, made orthogonal by Löwdin's method, and our own script averages over energy, so counts and shares are approximate.", "A shell's centre is the mean energy of the middle 80% of its filled states, over all its element's atoms, and its marks are the means around their 10% and 90% points. Its count includes its share of the bonds, so a formally empty shell has one too.", "Energies are from the valence-band top, and states are counted down to −12 eV, or −17 for As 4s. A shell may have gaps between its marks, so its centre is a mean and needn't be a level. Weight in a distant band can pull a mark far out, and the centre too.", "The U lowers the filled states of the shell that it acts on and raises the empty ones, so these figures depend on its size.", "The shares of the highest filled and the lowest empty state are means over any states that are degenerate with them. Those within 0.3 eV can differ, since a flatter band nearby can outweigh that state.", "The rest of the states lies in shells that aren't named, such as most elements' outer s, or in no orbital, as between the atoms. Most metals' empty p shells aren't projected on, so their neighbours' counts and shares take in part of that weight.", "The remaining notes are on the crystal's structure and ground state.", "In our tests on oxides of divalent Mn or Ni, the gap in r²SCAN with a U was mostly too narrow, by up to 1.8 eV.", "r²SCAN+U+rVV10 can choose the wrong magnetic order, or give one to a crystal that really has none."], "caution": "Some of these results are doubtful; see the notes after them.", "structure": {"cell": {"a": 5.516, "b": 7.324, "c": 8.308, "alpha": 99.27, "beta": 99.06, "gamma": 92.28}, "sites": [["Mn", "1a", 0, 0, 0], ["H", "2i", 0.0028, 0.3597, 0.2497], ["H", "2i", 0.2199, 0.1398, 0.5715], ["H", "2i", 0.3452, 0.3274, 0.956], ["H", "2i", 0.3842, 0.9038, 0.2682], ["H", "2i", 0.4084, 0.415, 0.3629], ["As", "2i", 0.0384, 0.3289, 0.7434], ["As", "2i", 0.4244, 0.8288, 0.7722], ["O", "2i", 0.0963, 0.2309, 0.5522], ["O", "2i", 0.14, 0.8172, 0.8143], ["O", "2i", 0.1149, 0.4811, 0.2895], ["O", "2i", 0.1252, 0.8176, 0.177], ["O", "2i", 0.3089, 0.4097, 0.8705], ["O", "2i", 0.347, 0.1655, 0.0697], ["O", "2i", 0.4368, 0.6466, 0.6155], ["O", "2i", 0.4517, 0.0259, 0.6849]], "relaxed_in": "r²SCAN+U+rVV10 (U = 1.7 eV on Mn)", "starting_structure": "a calculated one from the Open Quantum Materials Database"}, "values": {"filled_shells": {"Mn 3d": {"electrons_per_atom": 5.1, "centre_eV": -1.91, "lower_mark_eV": -4.7, "upper_mark_eV": -0.1}, "H 1s": {"electrons_per_atom": 0.3, "centre_eV": -8.33, "lower_mark_eV": -11.0, "upper_mark_eV": -5.6}, "As 4s": {"electrons_per_atom": 0.6, "centre_eV": -10.78, "lower_mark_eV": -11.3, "upper_mark_eV": -8.0}, "As 4p": {"electrons_per_atom": 1.2, "centre_eV": -6.64, "lower_mark_eV": -8.6, "upper_mark_eV": -4.1}, "O 2p": {"electrons_per_atom": 5.0, "centre_eV": -4.42, "lower_mark_eV": -8.6, "upper_mark_eV": -2.4}}, "shares_within_0.3_eV_of_the_valence_band_top_percent": {"Mn 3d": 61, "O 2p": 32, "As 4p": 2, "As 4s": 1, "the rest": 5}, "shares_within_0.3_eV_of_the_conduction_band_bottom_percent": {"As 4s": 26, "H 1s": 20, "O 2p": 20, "the rest": 34}, "shares_of_the_highest_filled_state_percent": {"Mn 3d": 60, "O 2p": 33, "As 4p": 1, "As 4s": 1, "the rest": 5}, "shares_of_the_lowest_empty_state_percent": {"As 4s": 25, "H 1s": 22, "O 2p": 18, "the rest": 36}}, "ground_state": {"method": "r²SCAN+U+rVV10", "program": "our DFT code", "energy_above_hull_meV_per_atom": 18, "magnetic_order": "antiferromagnetic"}, "notes_on_the_results": {"notes": ["What a shell has below the lowest energy that is counted, as in the 2s bands of N, O and F, is left out, so its count can be short. That limit may run through a band here, so the marks and centres of H 1s may depend on it."]}, "run_times": {"this_property": ["Our DFT code, r²SCAN+U+rVV10 single point with density of states (62 atoms, 3×3×3 k-mesh, 7×7×7 k-mesh for the density of states, spin-polarised): 10 min on 16 vCPUs (Intel Xeon)."]}}